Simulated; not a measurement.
{"formula": "Cd8Te7Se", "space_group": "F-43m", "property": "point defect", "of": {"defect": "F on Se's site"}, "method": {"name": "DD-RSH-CAM supercell at one k-point, with the atoms relaxed from where r²SCAN+rVV10 left them after a search in PBEsol, and corrected for its size, with r²SCAN+rVV10's changes of energy in a larger supercell of 128 atoms", "program": "VASP 6.6.1, with our DFT code for the band gap and the permittivities, and pydefect 0.10.1 for the correction", "known_error": "Seventeen donors' levels were 0.19 eV from measured ones on average, but the six deeper than 0.1 eV were 0.4 off and the worst 1.7; those tests had no larger supercell and no relaxation in the hybrid."}, "notes": ["Charges from +1 to −1 were calculated, in a supercell of 64 atoms whose images lie 12.9 Å apart. There, at one mean-value k-point, away from Γ, VASP relaxed ten defect structures with PBEsol, and then, with r²SCAN+rVV10, the best at each charge that the defect held. A relaxation stops, often at its first step in the second functional, once it is predicted to gain under 4 meV more in the first or 8 meV in the second, and that gain is counted. One that runs out of steps may have up to 50 meV left. The size correction (after Kumagai and Oba) uses a static permittivity of 10.5.", "Only the nearest neighbours are listed, so longer bonds may be left out.", "The remaining notes are on the crystal's structure and ground state.", "Without spin–orbit coupling, a narrow gap in r²SCAN+rVV10 of a compound of Sb, Te, Hg or Tl can be too wide as well as too narrow.", "With spin–orbit coupling a gap in r²SCAN+rVV10 is usually too narrow, so it needn't be nearer the real one than the gap without."], "caution": "The crystal's structure or ground state is in some doubt; see the notes after the results.", "values": {"host_band_gap_eV": 1.78, "stable_charges": [1, -1], "transition_levels": [{"charges": "+1/-1", "above_valence_band_eV": 1.49, "below_conduction_band_eV": 0.3}]}, "structure": {"cell": {"a": 12.931}, "sites": [["Cd", "16e", 0.1254, 0.1254, 0.1254], ["Cd", "16e", 0.6201, 0.6201, 0.6201], ["Te", "4a", 0, 0, 0], ["Te", "24g", 0.5011, 0.25, 0.25], ["Se", "4b", 0.5, 0.5, 0.5]], "relaxed_in": "r²SCAN+rVV10", "starting_structure": "an ordered model of a disordered alloy, made by putting other elements into a structure from the Materials Project or the Crystallography Open Database and relaxing it with the learned potential PET-OMat"}, "ground_state": {"method": "r²SCAN+rVV10", "program": "our DFT code", "energy_above_hull_meV_per_atom": 7, "magnetic_order": "none"}, "notes_on_the_results": {"notes": ["VASP then relaxed the perfect cell and two of the defect's structures in DD-RSH-CAM, on the same lattice but without dispersion forces. The perfect cell's atoms hardly moved. The valence-band top is the perfect cell's highest level, moved by r²SCAN's step from its k-point to the true top, and the gap of 1.8 eV is DD-RSH-CAM's by our DFT code. These values leave out spin–orbit coupling, which narrows the ground state's gap by 0.25 eV. DD-RSH-CAM's share of exact exchange falls from 100% at short range to 14% at long range, which is the inverse of the crystal's electronic permittivity, and is half way between at 0.4 Å.", "With r²SCAN+rVV10, VASP also relaxed the states that are stable or nearly so in a larger supercell, of 128 atoms whose images lie 18.3 Å apart, and corrected them likewise. That changed their energies by +0.03 eV at +1 and +0.04 eV at −1. DD-RSH-CAM wasn't run in that cell, and its energies at those charges are given the same changes.", "As the Fermi level rises through the gap, the defect's charge goes from +1 to −1. (+1/−1) lies 1.49 eV above the valence-band top and 0.30 eV below the conduction-band bottom. It takes more than one electron at once (negative U), and there the charge 0 lies 0.28 eV higher by a hydrogen-like estimate.", "Counting from the valence-band top, the study from r²SCAN+rVV10's energies, in HSE06's gap of 1.4 eV, has (+1/−1) at 1.12 eV. That puts (+1/−1) 0.27 eV below HSE06's conduction-band bottom.", "At a charge of +1, it has 3 Cd at 2.38 to 2.43 Å, where Se had 4 Cd at 2.69 Å (of which 1 Cd is now 4.31 Å away), and lies 0.7 Å off the site, and one Cd atom has moved 0.9 Å away from the defect's site. At a charge of −1, it has 3 Cd at 2.24 to 2.69 Å, where Se had 4 Cd at 2.69 Å (of which 1 Cd is now 3.37 Å away), and lies 1.2 Å off the site, and one Cd atom has moved 1.0 Å towards the defect's site.", "The defect's own relaxation in DD-RSH-CAM gained 0.01 eV at +1 and 0.02 eV at −1.", "The remaining notes are on the crystal's structure and ground state.", "The ground state's band edges weren't searched for again with spin–orbit coupling, so its gap with that may be too wide."]}, "run_times": {"this_property": ["Our DFT code, r²SCAN DFPT permittivity and Born charges with their ground state (16 atoms, 4×4×4 k-mesh, 6×6×6 k-mesh for the density and further k-points of its own for the field's response): 2.7 min on 16 vCPUs (AMD EPYC).", "Our DFT code, RPA@r²SCAN dielectric matrix at one q-point with its ground state (16 atoms, 1 k-point, 2,255 empty bands, 100 eV screening cutoff): 1.7 min on 16 vCPUs (AMD EPYC).", "Our DFT code, DD-RSH-CAM single point (16 atoms, 3×3×3 k-mesh): 89 s on 16 vCPUs (AMD EPYC).", "Our DFT code, DD-RSH-CAM's screened stand-in single point with band energies (16 atoms, 3×3×3 k-mesh, bands at 1 k-point): 2.2 min on 16 vCPUs (AMD EPYC).", "Our DFT code, r²SCAN single point, 2 runs (16 atoms): 13 s (16 k-points) and 24 s (4×4×4 k-mesh) on 4 vCPUs (AMD EPYC).", "Our DFT code, r²SCAN single point with band energies, 3 runs (16 atoms): from 15 s (16 k-points, bands at 2 k-points) to 37 s (16 k-points, bands at 22 k-points) on 4 vCPUs (AMD EPYC), summing to 67 s.", "Our DFT code, HSE06 single point with band energies (16 atoms, 3×3×3 k-mesh, bands at 1 k-point): 1.8 min on 16 vCPUs (AMD EPYC).", "Our DFT code, r²SCAN DFPT Γ-point phonons, permittivity and Born charges with their ground state (16 atoms, 4×4×4 k-mesh, 6×6×6 k-mesh for the density and further k-points of its own for the field's response): 3.1 min on 16 vCPUs (AMD EPYC).", "pydefect, finite-size charge corrections, 13 runs: 2 to 4 s each on 4 vCPUs, summing to 36 s.", "Its runs, timed or not, include those on the perfect crystal, and the semilocal search for the defect's structures."]}}